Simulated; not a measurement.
{"formula": "Hf2Pd9Te", "space_group": "P4/mmm", "property": "electric field gradients and quadrupole couplings", "method": {"name": "r²SCAN", "program": "our DFT code", "known_error": "In our tests on 74 crystals, 83 quadrupole couplings of various elements lay typically 10% from the measured ones, and within 25% four times in five, though small ones can be far off."}, "notes": ["The gradients are for atoms at rest. Vzz is the tensor's principal value of largest size. A coupling is the size of eQVzz/h, for the isotope's tabulated quadrupole moment Q (Stone, IAEA, INDC(NDS)-0833, 2021). A site's number counts its element's sites in the structure's order.", "Spin–orbit coupling is left out, which can move the gradients at and beside Hf and Te. In our tests it moved some heavy elements' by next to nothing, and Bi's in Bi₂Se₃ by over half.", "At Pd1, Pd2, Pd3 and Pd4, a coarser mesh of k-points may change the gradient by up to a quarter, or by 0.04 × 10²¹ V/m² where it is small."], "caution": "Some of these results are doubtful; see the notes after them.", "structure": {"cell": {"a": 3.992, "c": 12.186}, "sites": [["Hf", "2g", 0, 0, 0.3353], ["Pd", "1c", 0.5, 0.5, 0], ["Pd", "2e", 0, 0.5, 0.5], ["Pd", "2h", 0.5, 0.5, 0.339], ["Pd", "4i", 0, 0.5, 0.1791], ["Te", "1a", 0, 0, 0]], "relaxed_in": "r²SCAN", "starting_structure": "a calculated one from the Alexandria database"}, "values": {"sites": {"Hf": {"Vzz_1e21_V_per_m2": -0.52, "asymmetry": 0.0, "Vzz_axis": "along c", "isotope": "177Hf", "quadrupole_coupling_size_MHz": 42.6, "highest_NQR_line_MHz": 9.14}, "Pd1": {"Vzz_1e21_V_per_m2": -7.13, "asymmetry": 0.0, "isotope": "105Pd", "quadrupole_coupling_size_MHz": 114, "highest_NQR_line_MHz": 34.2}, "Pd2": {"Vzz_1e21_V_per_m2": -9.45, "asymmetry": 0.34, "isotope": "105Pd", "quadrupole_coupling_size_MHz": 151, "highest_NQR_line_MHz": 44.3}, "Pd3": {"Vzz_1e21_V_per_m2": -10.0, "asymmetry": 0.0, "isotope": "105Pd", "quadrupole_coupling_size_MHz": 160, "highest_NQR_line_MHz": 48.1}, "Pd4": {"Vzz_1e21_V_per_m2": -9.17, "asymmetry": 0.12, "isotope": "105Pd", "quadrupole_coupling_size_MHz": 146, "highest_NQR_line_MHz": 43.8}, "Te": {"Vzz_1e21_V_per_m2": null}}}, "ground_state": {"method": "r²SCAN", "program": "our DFT code", "energy_above_hull_meV_per_atom": 26, "magnetic_order": "none"}, "notes_on_the_results": {"notes": ["In 10²¹ V/m², Vzz comes out as −0.14 (asymmetry 0.00) at Te. That isn't given as a value, since it changes much with the k-points.", "At Hf, a coarser mesh of k-points changes the gradient by 8%.", "The gradient at Pd1, Pd2, Pd3 and Pd4 is what is left of large parts that cancel. In our repeats of gradients over 0.3 × 10²¹ V/m² that passed our other checks, our DFT code's and VASP's sizes differed by over a quarter at 3 of 36 sites of Pd and 12 of 55 of Pt."]}, "run_times": {"this_property": ["Our DFT code, r²SCAN single point with electric field gradients (12 atoms, 968 k-points): 9 s on 16 vCPUs (AMD EPYC).", "Our DFT code, r²SCAN single point with electric field gradients (12 atoms, 486 k-points): 53 s on 4 vCPUs (Intel Xeon).", "Together these used 5.9 vCPU-minutes."]}}